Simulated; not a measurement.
{"formula": "NpH3CPO5", "space_group": "P-1", "property": "band gap", "method": {"name": "HSE06, without phonons or spin–orbit coupling", "program": "dft", "known_error": "We have no test on such magnets, and in our tests on four magnetic dioxides of actinides HSE06 missed the measured gap by 0.3 eV on average."}, "notes": ["Spin–orbit coupling, which is left out, splits a partly filled f shell, and may change this gap markedly.", "Coordinates of k are in the reciprocal axes of the conventional cell.", "The remaining notes are on the crystal's structure and ground state.", "A partly filled 5f shell has several states in r²SCAN, and a calculation can end in one that is up to 0.1 eV per atom above the lowest, with another gap and another ranking of the magnetic orders.", "The ground state's moments on neptunium are the spins alone, without the orbital moments that spin–orbit coupling brings. The real moments on neptunium, and their order, may be quite different, or they may vanish.", "r²SCAN puts the filled 5f levels of neptunium too high and the empty ones too low, so the real gap may be much wider than r²SCAN's, as it was by 1.5 to 2 eV in our tests of three dioxides.", "r²SCAN+rVV10 can choose the wrong magnetic order, or give one to a crystal that really has none."], "values": {"band_gap_eV": 3.68, "gap_type": "direct", "valence_top_at": "zone-boundary point k = (0.5, 0, 0)", "conduction_bottom_at": "zone-boundary point k = (0.5, 0, 0)", "least_direct_gap_eV": 3.68, "band_gap_with_spin_orbit_eV": null, "sizes_of_the_largest_moments_within_atomic_spheres_μB": {"Np": 0.78}}, "structure": {"cell": {"a": 6.244, "b": 6.67, "c": 7.059, "alpha": 90.68, "beta": 100.65, "gamma": 97.5}, "sites": [["Np", "2i", 0.0222, 0.3541, 0.253], ["H", "2i", 0.4081, 0.0831, 0.6895], ["H", "2i", 0.4194, 0.1219, 0.9415], ["H", "2i", 0.4529, 0.3334, 0.7942], ["C", "2i", 0.3677, 0.1806, 0.7993], ["P", "2i", 0.0806, 0.1905, 0.7594], ["O", "2i", 0.014, 0.3168, 0.5809], ["O", "2i", 0.026, 0.32, 0.923], ["O", "2i", 0.0511, 0.0197, 0.2592], ["O", "2i", 0.2642, 0.7013, 0.7983], ["O", "2i", 0.308, 0.4112, 0.3048]], "relaxed_in": "r²SCAN+rVV10", "starting_structure": "a measured one from the Crystallography Open Database"}, "ground_state": {"method": "r²SCAN+rVV10", "program": "dft", "energy_above_hull_meV_per_atom": 210, "band_gap_eV": 1.09, "band_gap_with_spin_orbit_eV": 0.88, "magnetic_order": "antiferromagnetic"}, "notes_on_the_results": {"notes": ["The valence bands are as high at the zone-boundary point k = (0, 0.5, 0), to within 0.01 eV.", "HSE06 with spin–orbit coupling isn't set up here for magnets. The change that the coupling makes in r²SCAN+rVV10 would leave a gap of 3.47 eV, but what it does to this partly filled shell there needn't hold in HSE06."]}, "run_times": {"this_property": ["HSE06 single point with band energies, 2 runs (22 atoms, 36 k-points, bands at 7 k-points, spin-polarised): 6.6 to 7.8 min each on 16 vCPUs (AMD EPYC).", "PBEsol+U single point, 2 runs (22 atoms, 12 k-points, spin-polarised): 16 to 27 s each on 4 vCPUs (AMD EPYC).", "PBEsol+U search for the lowest filling of the orbitals (22 atoms, 12 k-points, spin-polarised, light settings): 89 s on 4 vCPUs (AMD EPYC).", "Together these used 4.0 vCPU-hours."]}}